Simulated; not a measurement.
{"title": "Selective deposition: a molecule's loss from a full layer of BuCCH [1-hexyne] on amorphous HfO₂ with 6.7 OH per nm², by H₂O [water]", "notation": "A star marks what is bound to the surface. Where an atom or a bond is called the face's, it may be the layer's.", "scope": "Only a few sorts of loss were searched, and “the by-product” is whatever leaves the layer. No other isomer of what leaves was searched.", "series": [{"series": "Selective deposition: a molecule's loss from a layer of BuCCH [1-hexyne] on each surface, by H₂O [water]", "what_changes": "the surface"}, {"series": "Selective deposition: a molecule's loss from a layer of each inhibitor on amorphous HfO₂ with 6.7 OH per nm², by H₂O [water]", "what_changes": "the inhibitor"}, {"series": "Selective deposition: a molecule's loss from a layer of BuCCH [1-hexyne] on amorphous HfO₂ with 6.7 OH per nm², by each co-reactant", "what_changes": "the co-reactant"}], "method": {"slab": "The slab was cut from a glass that the learned potential PET-MAD-S 1.6 quenched from the melt, and that r²SCAN+rVV10 relaxed to zero stress. Its lower part is held, and carries three split water molecules. That potential placed the water, and annealed the slab, and r²SCAN+rVV10 then chose among several forms. It carries a layer of C₆H₉ from BuCCH, held by C–Hf bonds, in place of some of the face's OH (BuCCH + OH* → C₆H₉* + H₂O), with 6 in the cell, or 5.0 per nm². Learned potentials proposed that packing, and it's full by our own criterion. For each sort of loss up to three molecules were tried, from the half that the potential finds better held (or the nearest pairs, for a disulfide), and the easiest is given. A weaker one may go sooner, and the last ones later. For this record DFT relaxed all but the 49 held atoms of the slab's 183 (Hf₂₈C₃₆H₆₂O₅₇), in a periodic cell of 11.05 by 10.82 Å at 92° (1.19 nm²) that is 35 Å high.", "dft": "Plane-wave PAW DFT, with a cutoff of 540 eV (around which the plane waves fade out), the Γ point alone, Gaussian smearing of 0.01 eV and a dipole correction. Each gas is one molecule in a box, at the same cutoff. Structures were converged on r²SCAN+rVV10's own forces, to 0.03 eV/Å unless a doubt says otherwise, by our optimiser, in which a learned potential only chooses the next point. Each energy is then a single point with a search for lower electronic states, magnetic ones included. The values in HSE06-D3(BJ), optB88-vdW, rev-vdW-DF2 and ωB97M-V are such single points on r²SCAN+rVV10's structures, and not those methods' own minima or saddles.", "search_for_poses": "The bound state is the lowest unreacted one that the searches for reactions met, so only places near the reacting sites were tried.", "search_for_reactions": "The sorts of reaction were chosen by rule, from the molecule's groups and the face's sites. Each was searched with the potential PET-MAD (PET-MAD-S 1.6, learned from r²SCAN without spin), with D3(BJ) added, from many docked starts at a few sites of each kind, by climbing from half-made bonds and by driving them. DFT followed the likeliest paths of the likeliest sorts, going by their tops and by how firmly their products are held. A product is its own path's, and a lower one may lie at another site. A saddle has a negative curvature in DFT, and was followed down on both sides. No barrier was searched for between the gas, the bound state and a path's own start. A lower path, or another reaction altogether, may exist.", "warnings": "The optimiser's points go through the program's interface for dynamics, which can warn of a trajectory's energy whenever the search jumps to an unrelated structure. A real change of electronic state at a given structure shows against its single point, and is then listed as a doubt.", "states": "All of these are r²SCAN+rVV10's, unless a key names another method. An atom's number is its place in the cell, and a bonded neighbour is any atom within about 1.3 times the sum of the covalent radii, which at a saddle can be a mere contact. Energies count from the surface before the step, with any arriving gas far away. An imaginary wavenumber is from DFT's curvature along a direction that the optimiser's model gave, so its size is a lower limit. A slab's gap and edges are those of the whole thin slab at its k-points, surface states and underside included, so they aren't the material's own. Where a molecule has no bound empty level, its LUMO is a state of its box. The dipole is the whole cell's, and is positive where its positive end is on top. Lists of vibrations hold the other atoms still, and so can give a smaller imaginary one. Positions are those of the molecule and the atoms that hold it, with the vacuum along +z."}, "known_errors": ["This method's transition states missed our check against measurements: r²SCAN+rVV10 put 18 of 19, mostly of small molecules on silicon and metals, lower against the gas than experiments do, and was off by 0.38 eV on average (76% of their mean size, or 3.7 decades in a rate at 250 °C), and rev-vdW-DF2 by 0.30 eV (59%). A second check judged r²SCAN+rVV10's mean errors by pass marks that we fixed beforehand. Its measurements are mostly of small molecules, and its desorptions mostly of weakly bound ones, near 200 K. The 55 free-energy barriers to desorption from metals were 22% off, mostly too high, which passes, but is no better than guessing one value for all (rev-vdW-DF2 was 30% off, mostly too low, and misses). Without Au and Ag r²SCAN+rVV10's error is 32%, which would miss. The 31 on bare oxides and graphite were 18% off, which passes (rev-vdW-DF2 was 29% off, and misses). The 20 prefactors of desorption were 1.5 decades off, mostly too high, which only just passes, but is no better than guessing one value for all. The 16 free-energy barriers to a first reaction on metals were 26% off, mostly too low, which misses (rev-vdW-DF2 was 26% off, mostly too low, and misses). The 14 free-energy barriers to a layer's decomposition on metals were 51% off, mostly too high, which misses, and is no better than guessing one value for all (rev-vdW-DF2 was 50% off, and misses). The worst was four times too high, in a perfect layer that left its fragments no free site, and 3 more layers gave no value. The 10 chances that a precursor reacts at a collision were 4.2 decades off, too high in 8, which misses, and is no better than guessing one value for all (rev-vdW-DF2 was 4.0 decades off, too high in 8, and misses). About half of those references are our estimates from the dose that saturates a face, whereas the calculation is for its best site. The 12 chances that H₂ or CH₄ reacts at a collision with a metal were 1.6 decades off, too high in 12, which passes (rev-vdW-DF2 was 1.0 decades off, too high in 10, and passes). The 43 full layers' densities were 27% off, which misses. On metals the outcome was right for 42 of 43 molecules that react on heating, and 18 of 27 that leave whole, which misses. Another 5 of its slowest cases hadn't ended. No rate was checked for a precursor of Mo, Ru or Hf, on a native oxide, or for any precursor on a layer.", "Outside the rates, energies are electronic ones, extrapolated to no smearing, with no zero-point, thermal or entropy terms and no spin–orbit coupling. They hold for this slab and coverage, and the slab's size wasn't varied for this case.", "The layer is one small, perfect patch, and its neighbours' rearranging adds noise to every energy. A molecule beside a gap, a step or an earlier loss may go much sooner. One that has made further bonds to the face or to its neighbours, which this layer leaves out, may go much later.", "These are calculated steps on ideal slabs, and no forecast of whether or where a film grows, even where the methods agree. A rule that we built on such steps called 22 of 50 published cases of selective deposition rightly (44%), where always saying “no selectivity” gets 25."], "doubts": ["This is one patch of 1.2 nm² of one glass, whose sites differ from each other and from other patches'.", "Some of these results are doubtful; see the notes after them."], "binding": {"reference": "The binding counts from another form of the surface, 0.06 eV below the prepared one in r²SCAN+rVV10, which was met in this search, so that the surface's own rearrangement isn't taken for binding. “The surface alone” below is that form, whose levels and dipole can differ from the prepared one's.", "value": {"quantity": "adsorption energy, which is negative where it binds. With its sign turned it's the barrier to desorption, if none lies in the way of adsorption", "eV": {"r²SCAN+rVV10": -0.91, "HSE06-D3(BJ)": -0.82, "optB88-vdW": -0.89, "rev-vdW-DF2": -0.81, "ωB97M-V": -0.92}, "agreement": "The slab's 5 methods with dispersion agree on the sign, and span 0.11 eV, or 12% of r²SCAN+rVV10's value."}, "held_by": "1 bond between its O and the face's Hf and 1 hydrogen bond between its H and the face's O", "shortest_distances_Å": {"its O to the face's Hf": 2.35, "its H to the face's O": 1.76}, "states": {"the surface alone": {"bonded_neighbours_Å": {"O68": "Hf82 2.04, Hf48 2.12, Hf64 2.17", "Hf71": "O56 2.03, O79 2.04, O70 2.12, O61 2.19, O67 2.20, C109 2.24"}, "bader_charges_e": {"O68": -1.35, "Hf71": 2.67}, "gap_eV": {"r²SCAN+rVV10": 3.39, "HSE06-D3(BJ)": 4.23}, "band_edges_from_the_vacuum_eV": {"r²SCAN+rVV10": {"highest_filled": -5.01, "lowest_empty": -1.63}, "HSE06-D3(BJ)": {"highest_filled": -5.53, "lowest_empty": -1.3}}, "dipole_e_Å": 0.76}, "the free molecule": {"bonded_neighbours_Å": {"O184": "H185 0.96, H186 0.96", "H186": "O184 0.96"}, "bader_charges_e": {"O184": -1.13, "H186": 0.57}, "homo_lumo_gap_eV": {"r²SCAN+rVV10": 7.22, "HSE06-D3(BJ)": 7.97}}, "the bound molecule": {"bonded_neighbours_Å": {"O68": "Hf82 2.06, Hf48 2.13, Hf64 2.24", "Hf71": "O56 2.06, O79 2.07, O70 2.14, O67 2.24, O61 2.25, O184 2.35, C109 2.27", "O184": "H185 0.97, H186 0.99, Hf71 2.35", "H186": "O184 0.99"}, "bader_charges_e": {"O68": -1.38, "Hf71": 2.71, "O184": -1.25, "H186": 0.63, "sum over the atoms from the gas": -0.01}, "gap_eV": {"r²SCAN+rVV10": 3.43, "HSE06-D3(BJ)": 4.29}, "dipole_e_Å": 0.8}}, "vibrations": {"method": "r²SCAN+rVV10, harmonic, with imaginary wavenumbers written as negative", "moving_atoms": "H2O2", "zero_point_energy_less_the_reactants_eV": 0.11, "wavenumbers_per_cm": [3729, 3328, 1631, 722, 610, 567, 471, 393, 371, 304, 215, 207]}, "positions_Å": "Hf48 3.39 7.98 12.18; O56 6.79 6.88 13.44; O61 8.26 4.73 14.82; Hf64 2.22 10.10 14.75; O67 7.97 8.80 14.83; O68 3.02 8.07 14.28; O70 5.89 5.32 16.04; Hf71 7.39 6.72 15.40; O79 9.44 6.85 15.57; Hf82 1.84 6.82 15.43; C109 7.22 7.52 17.52; O184 5.45 8.03 15.52; H185 5.12 8.09 16.43; H186 4.64 7.93 14.96"}, "reactions": [{"sort": "the group's replacement by the co-reactant", "equation": "C₆H₉* + H₂O → BuCCH + OH*", "reacting_bonds": {"where_the_path's_search_began": "at a Hf atom bonded to one C and five O, for the second molecule that was tried", "bonds_to_form": ["H185–C109", "O184–Hf71"], "bonds_to_break": ["O184–H185"], "bonds_free_to_break_or_stay": ["C109–Hf71"]}, "outcome": "One saddle was found on the path.", "doubts": ["Some of these results are doubtful; see the notes after them."], "reference": "Its energies count from another form of the surface, 0.06 eV below the prepared one in r²SCAN+rVV10.", "values": [{"quantity": "barrier, from the bound molecule to the highest saddle", "eV": {"r²SCAN+rVV10": 0.7, "HSE06-D3(BJ)": 0.84, "optB88-vdW": 0.75, "rev-vdW-DF2": 0.65, "ωB97M-V": 1.02}, "agreement": "The slab's 5 methods with dispersion span 0.37 eV, or 53% of r²SCAN+rVV10's value."}, {"quantity": "energy of the highest saddle, from the reactants apart", "eV": {"r²SCAN+rVV10": -0.22, "HSE06-D3(BJ)": 0.02, "optB88-vdW": -0.15, "rev-vdW-DF2": -0.17, "ωB97M-V": 0.1}, "agreement": "The slab's 5 methods with dispersion disagree on the sign, and span 0.32 eV, or 145% of r²SCAN+rVV10's value."}, {"quantity": "reaction energy with all the products on the surface, from the reactants apart", "eV": {"r²SCAN+rVV10": -1.1, "HSE06-D3(BJ)": -0.94, "optB88-vdW": -1.04, "rev-vdW-DF2": -1.06, "ωB97M-V": -0.93}, "agreement": "The slab's 5 methods with dispersion agree on the sign, and span 0.17 eV, or 15% of r²SCAN+rVV10's value."}, {"quantity": "reaction energy with the by-product in the gas, from the reactants apart", "eV": {"r²SCAN+rVV10": -0.73, "HSE06-D3(BJ)": -0.55, "optB88-vdW": -0.51, "rev-vdW-DF2": -0.74, "ωB97M-V": -0.5}, "agreement": "The slab's 5 methods with dispersion agree on the sign, and span 0.24 eV, or 33% of r²SCAN+rVV10's value."}, {"quantity": "desorption energy of the by-product, which includes the surface's relaxation afterwards, with no barrier searched for", "eV": {"r²SCAN+rVV10": 0.37, "HSE06-D3(BJ)": 0.38, "optB88-vdW": 0.53, "rev-vdW-DF2": 0.32, "ωB97M-V": 0.43}, "agreement": "The slab's 5 methods with dispersion agree on the sign, and span 0.21 eV, or 57% of r²SCAN+rVV10's value."}], "notes": ["The path was built on another form of the surface, to which the potential relaxed it. In DFT that lies 0.06 eV below the prepared one, whose place it takes as the reference."], "states": [{"state": "the path's start", "is": "a minimum", "energy_eV": -0.76, "lengths_Å": {"H185–C109": 2.62, "O184–Hf71": 2.37, "O184–H185": 0.97, "C109–Hf71": 2.24}, "other_bonds_since_the_reactants": "O51–Hf55 formed, and Hf24–O51 parted"}, {"state": "the saddle", "is": "a saddle", "energy_eV": -0.22, "lengths_Å": {"H185–C109": 1.28, "O184–Hf71": 2.26, "O184–H185": 1.3, "C109–Hf71": 2.46}, "angles_deg": {"O184–H185–C109": 160, "Hf71–C109–H185": 64, "H185–O184–Hf71": 71, "C109–Hf71–O184": 65}, "imaginary_wavenumber_per_cm": 581, "bonded_neighbours_Å": {"Hf71": "O56 2.04, O79 2.06, O70 2.13, O61 2.21, O67 2.21, O184 2.26, H185 2.21, C109 2.46", "C109": "C110 1.22, H185 1.28, Hf71 2.46", "O184": "H186 0.97, Hf71 2.26", "H185": "C109 1.28, Hf71 2.21"}, "bader_charges_e": {"Hf71": 2.72, "C109": -0.09, "O184": -1.23, "H185": 0.45}, "gap_eV": {"r²SCAN+rVV10": 3.42, "HSE06-D3(BJ)": 4.27}, "dipole_e_Å": 0.76, "other_bonds_since_the_reactants": "O51–Hf55 and Hf73–C140 formed, and Hf24–O51 parted"}, {"state": "the path's end", "is": "a minimum", "energy_eV": -1.1, "lengths_Å": {"H185–C109": 1.07, "O184–Hf71": 2.01, "O184–H185": 2.11, "C109–Hf71": 4.8}, "bonded_neighbours_Å": {"Hf71": "O184 2.01, O56 2.04, O79 2.05, O70 2.11, O67 2.20, O61 2.25", "C109": "H185 1.07, C110 1.21", "O184": "H186 0.98, Hf71 2.01", "H185": "C109 1.07"}, "bader_charges_e": {"Hf71": 2.71, "C109": 0.01, "O184": -1.28, "H185": 0.23}, "gap_eV": {"r²SCAN+rVV10": 3.73, "HSE06-D3(BJ)": 4.61}, "dipole_e_Å": 0.85}, {"state": "the surface after the step", "is": "a minimum", "lengths_Å": {"O184–Hf71": 2.0}, "bonded_neighbours_Å": {"Hf71": "O184 2.00, O56 2.04, O79 2.06, O70 2.11, O67 2.20, O61 2.26", "O184": "H186 0.97, Hf71 2.00"}, "bader_charges_e": {"Hf71": 2.71, "O184": -1.28}, "gap_eV": {"r²SCAN+rVV10": 3.78, "HSE06-D3(BJ)": 4.65}, "band_edges_from_the_vacuum_eV": {"r²SCAN+rVV10": {"highest_filled": -5.14, "lowest_empty": -1.36}, "HSE06-D3(BJ)": {"highest_filled": -5.66, "lowest_empty": -1.01}}, "dipole_e_Å": 0.8}, {"state": "the leaving gas", "is": "a molecule of C₆H₁₀", "lengths_Å": {"H185–C109": 1.06}, "bonded_neighbours_Å": {"C109": "H185 1.06, C110 1.20", "H185": "C109 1.06"}, "bader_charges_e": {"C109": 0.07, "H185": 0.14}, "homo_lumo_gap_eV": {"r²SCAN+rVV10": 6.48, "HSE06-D3(BJ)": 6.79}}], "vibrations_at_its_top": {"method": "r²SCAN+rVV10, harmonic, with imaginary wavenumbers written as negative", "moving_atoms": "C6H12HfO", "zero_point_energy_less_the_reactants_eV": -0.03, "wavenumbers_per_cm": [3716, 3089, 3080, 3060, 3042, 3037, 3023, 3018, 3007, 3003, 2984, 2194, 1499, 1489, 1486, 1478, 1447, 1429, 1394, 1375, 1334, 1323, 1300, 1259, 1229, 1205, 1119, 1115, 1078, 1064, 1054, 994, 927, 905, 872, 788, 738, 732, 635, 551, 513, 451, 379, 354, 316, 279, 275, 214, 196, 185, 179, 170, 153, 145, 86, 83, 61, 56, 47, -585]}, "positions_Å": {"the saddle": "Hf71 7.42 6.69 15.39; C109 7.57 6.94 17.83; C110 7.94 6.65 18.96; C111 8.28 6.38 20.33; C112 7.81 7.53 21.24; C113 8.19 7.32 22.69; C114 7.78 8.50 23.57; H115 9.37 6.24 20.44; H116 7.81 5.44 20.66; H117 8.23 8.47 20.87; H118 6.72 7.61 21.14; H119 9.27 7.17 22.77; H120 7.73 6.41 23.07; H121 6.70 8.67 23.52; H122 8.27 9.42 23.23; H123 8.06 8.35 24.61; O184 5.86 8.05 16.30; H185 6.61 7.57 17.25; H186 4.96 7.69 16.43", "the surface after the step": "O56 6.74 6.90 13.47; O61 8.28 4.71 14.80; O67 7.96 8.79 14.82; O70 5.89 5.37 15.88; Hf71 7.43 6.73 15.38; O79 9.47 6.85 15.62; O184 6.71 7.75 16.95; H186 6.20 7.27 17.63"}, "notes_on_the_results": {"doubts": ["By the path's start, Hf24–O51 parted too. The energies include that.", "By the saddle, Hf73–C140 formed too. The energies include that."]}}], "rates": {"about": "Rates are by transition-state theory, from each named method's energies on r²SCAN+rVV10's structures, with a value for each temperature. The spread is the range of the methods' logarithms. rev-vdW-DF2 and optB88-vdW are close kin, so their agreement shows little. Gases are ideal, with their translation, rigid rotation, symmetry number and spin. Calculated vibrations are r²SCAN+rVV10's harmonic ones, of the whole molecule and of the surface's light atoms that it engages. A small imaginary one counts as real, and any under 50 cm⁻¹ is raised to that. Every site is taken to cover 0.2 nm², to match the calculated one, to ignore its neighbours and to trap each molecule that strikes it while it's empty. Desorption follows from that by detailed balance. “At once” marks a constant over kT/h, about 10¹³ s⁻¹, where this theory fails and no spread is given. A reaction's rate is how fast an unreacted site is converted for good, if that were its only reaction. A layer's group that leaves as a molecule counts as lost only once it's in the gas. The rate includes the wait for a molecule, so it can't exceed the collisions, and methods that all reach that limit may still differ on the barrier. Tunnelling, other conformers and a weakly bound molecule's free gliding are left out, so the spread isn't the whole error. These are single steps on an ideal face, and not rates of growth.", "celsius": [150, 250, 350, 450], "gas_pressure_Pa": 10, "log10_collisions_with_a_site_per_second": [4.8, 4.7, 4.7, 4.7], "the_whole_molecule": {"vibrations": "calculated", "entropy_of_adsorption_J_per_mol_K_at_250_C_and_1_bar": -156, "desorption": {"log10_prefactor_per_second_at_250_C": 16.7, "arrhenius_activation_energy_eV_at_250_C": {"r²SCAN+rVV10": 0.81, "rev-vdW-DF2": 0.71, "optB88-vdW": 0.79, "HSE06-D3(BJ)": 0.72, "ωB97M-V": 0.81}, "log10_rate_constant_per_second": {"r²SCAN+rVV10": [7.0, 8.9, 10.1, 11.0], "rev-vdW-DF2": [8.2, 9.8, 10.9, 11.7], "optB88-vdW": [7.3, 9.1, 10.3, 11.1], "HSE06-D3(BJ)": [8.1, 9.8, 10.8, 11.6], "ωB97M-V": [6.9, 8.8, 10.1, 10.9], "spread": [1.3, 1.0, 0.8, 0.8]}}, "log10_share_of_sites_taken_if_it_did_not_react": {"r²SCAN+rVV10": [-2.2, -4.1, -5.4, -6.3], "rev-vdW-DF2": [-3.4, -5.1, -6.2, -7.0], "optB88-vdW": [-2.5, -4.3, -5.6, -6.5], "HSE06-D3(BJ)": [-3.3, -5.0, -6.2, -7.0], "ωB97M-V": [-2.2, -4.1, -5.4, -6.3], "spread": [1.2, 1.0, 0.8, 0.7]}}, "reactions": [{"equation": "C₆H₉* + H₂O → BuCCH + OH*", "vibrations": "calculated", "over_its_transition_state_from_the_bound_molecule": {"log10_prefactor_per_second_at_250_C": 13.3, "arrhenius_activation_energy_eV_at_250_C": {"r²SCAN+rVV10": 0.56, "rev-vdW-DF2": 0.51, "optB88-vdW": 0.61, "HSE06-D3(BJ)": 0.7, "ωB97M-V": 0.88}, "log10_rate_constant_per_second": {"r²SCAN+rVV10": [6.6, 7.9, 8.7, 9.4], "rev-vdW-DF2": [7.2, 8.4, 9.2, 9.7], "optB88-vdW": [6.0, 7.4, 8.3, 9.0], "HSE06-D3(BJ)": [4.9, 6.5, 7.6, 8.4], "ωB97M-V": [2.7, 4.7, 6.1, 7.1], "spread": [4.5, 3.7, 3.1, 2.6]}}, "log10_reverse_rate_constant_per_second": {"r²SCAN+rVV10": [2.9, 4.6, 5.8, 6.7], "rev-vdW-DF2": [2.8, 4.6, 5.8, 6.6], "optB88-vdW": [2.7, 4.5, 5.7, 6.6], "HSE06-D3(BJ)": [2.0, 3.9, 5.2, 6.2], "ωB97M-V": [1.1, 3.2, 4.6, 5.6], "spread": [1.8, 1.4, 1.2, 1.1]}, "desorption_of_its_by_product": {"log10_rate_constant_per_second": {"r²SCAN+rVV10": ["at once", "at once", "at once", "at once"], "rev-vdW-DF2": ["at once", "at once", "at once", "at once"], "optB88-vdW": [12.3, "at once", "at once", "at once"], "HSE06-D3(BJ)": ["at once", "at once", "at once", "at once"], "ωB97M-V": ["at once", "at once", "at once", "at once"]}}, "log10_chance_that_a_colliding_molecule_reacts_before_it_leaves": {"r²SCAN+rVV10": [-0.6, -1.0, -1.4, -1.6], "rev-vdW-DF2": [-1.0, -1.5, -1.8, -2.0], "optB88-vdW": [-1.3, -1.7, -1.9, -2.1], "HSE06-D3(BJ)": [-3.2, -3.3, -3.3, -3.3], "ωB97M-V": [-4.2, -4.1, -3.9, -3.8], "spread": [3.6, 3.1, 2.5, 2.2]}, "log10_rate_per_site_per_second": {"r²SCAN+rVV10": [4.2, 3.7, 3.3, 3.0], "rev-vdW-DF2": [3.8, 3.3, 2.9, 2.7], "optB88-vdW": [3.5, 3.0, 2.7, 2.5], "HSE06-D3(BJ)": [1.6, 1.5, 1.4, 1.4], "ωB97M-V": [0.6, 0.7, 0.8, 0.8], "spread": [3.6, 3.0, 2.5, 2.2]}}]}, "notes_on_the_results": {"doubts": ["The layer is crowded, in that its weakest molecule gains 0.5 eV less than a lone one in r²SCAN+rVV10. Any one molecule's loss can relieve that, so a fast loss may only thin the layer."]}, "run_times": ["r²SCAN+rVV10 relaxation, with the learned potential PET-MAD choosing the steps, 6 runs (170 to 186 atoms): 237 to 615 s each on 16 vCPUs (AMD EPYC, Intel Xeon).", "r²SCAN+rVV10 single point, with a search for lower electronic states, 9 runs (170 to 186 atoms): 282 to 1,159 s each on 16 vCPUs (AMD EPYC, Intel Xeon).", "r²SCAN+rVV10 relaxation of a molecule in the DFT code, with the learned potential PET-MAD choosing the steps, 2 runs (3 to 16 atoms): 14 to 52 s each on 8 vCPUs (AMD EPYC, Intel Xeon).", "r²SCAN+rVV10 single point of a molecule in the DFT code, with a search for lower electronic states, 2 runs (3 to 16 atoms): 15 to 94 s each on 8 vCPUs (AMD EPYC, Intel Xeon).", "search for the step's paths with the learned potential PET-MAD and D3(BJ) (186 atoms): 6,210 s on 32 vCPUs (AMD EPYC).", "r²SCAN+rVV10 search for saddles and their ends in the DFT code, with the learned potential PET-MAD choosing the steps (186 atoms): 721 s on 16 vCPUs (AMD EPYC).", "anneals by molecular dynamics, and relaxations with a learned potential, and not DFT (170 atoms): 72 s on one shared H100.", "rev-vdW-DF2 single point of a molecule in the DFT code, with a search for lower electronic states, 2 runs (3 to 16 atoms): 9 to 33 s each on 8 vCPUs (AMD EPYC, Intel Xeon).", "optB88-vdW single point of a molecule in the DFT code, with a search for lower electronic states, 2 runs (3 to 16 atoms): 16 to 35 s each on 8 vCPUs (AMD EPYC, Intel Xeon).", "HSE06-D3(BJ) single point of a molecule in the DFT code, with a search for lower electronic states, 2 runs (3 to 16 atoms): 10 to 39 s each on 8 vCPUs (AMD EPYC, Intel Xeon).", "ωB97M-V single point of a molecule in the DFT code, with a search for lower electronic states, 2 runs (3 to 16 atoms): 44 to 177 s each on 8 vCPUs (AMD EPYC, Intel Xeon).", "rev-vdW-DF2 single point, with a search for lower electronic states (183 atoms): 290 s on 16 vCPUs (Intel Xeon).", "optB88-vdW single point, with a search for lower electronic states (183 atoms): 214 s on 16 vCPUs (Intel Xeon).", "HSE06-D3(BJ) single point, with a search for lower electronic states (183 atoms): 945 s on 16 vCPUs (Intel Xeon).", "ωB97M-V single point, with a search for lower electronic states (183 atoms): 2,220 s on 16 vCPUs (AMD EPYC).", "rev-vdW-DF2 single points on 4 structures in the DFT code, with a search for lower electronic states (186 atoms): 1,120 s on 16 vCPUs (Intel Xeon).", "optB88-vdW single points on 4 structures in the DFT code, with a search for lower electronic states (186 atoms): 578 s on 16 vCPUs (AMD EPYC).", "HSE06-D3(BJ) single points on 4 structures in the DFT code, with a search for lower electronic states (186 atoms): 7,534 s on 16 vCPUs (Intel Xeon).", "ωB97M-V single points on 4 structures in the DFT code, with a search for lower electronic states (186 atoms): 13,644 s on 16 vCPUs (Intel Xeon).", "r²SCAN+rVV10 force constants by finite differences in the DFT code, 11 runs (170 to 186 atoms): 232 to 3,014 s each on 16 vCPUs (AMD EPYC, Intel Xeon).", "r²SCAN+rVV10 force constants by finite differences in the DFT code, 2 runs (3 to 16 atoms): 57 to 1,647 s each on 8 vCPUs (AMD EPYC, Intel Xeon)."]}